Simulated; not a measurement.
{"formula": "Ba5Hf2N6", "space_group": "P-1", "property": "refractive index and optical absorption", "method": {"name": "r²SCAN by independent particles, moved to HSE06's gap, without excitons, local fields, phonons or spin–orbit coupling", "program": "dft", "known_error": "In our tests on 54 crystals with direct gaps over 1.2 eV, it missed the refractive index measured below the gap by 3% on average, while Abbe numbers were about a quarter too high, and absorption near the edge was often only half the measured."}, "notes": ["The onsets share the error of HSE06's gap. In our tests on 150 semiconductors to which it gave 1 to 4 eV, HSE06 missed the measured gap by 0.3 eV on average, and was up to about 1 eV too narrow in ionic ones.", "The remaining notes are on the crystal's structure and ground state.", "The gap in r²SCAN is typically 20 to 30% too narrow, by our tests."], "values": {"refractive_index_at_long_wavelengths": 2.45, "electronic_permittivity": 5.98, "refractive_index_at_589_nm": 2.64, "refractive_index_at_589_nm_by_polarisation": {"at 48° from c": 2.59, "at 8° from b": 2.64, "at 37° from a": 2.7}, "birefringence_at_long_wavelengths": 0.079, "birefringence_at_589_nm": 0.109, "abbe_number": null, "onset_of_direct_absorption_at_1_per_μm_eV": 2.67, "onset_above_band_gap_eV": 0.28, "onset_of_direct_absorption_at_10_per_μm_eV": 3.11, "direct_absorption_at_589_nm_per_μm": 0, "efficiency_of_an_ideal_solar_cell_0.5_μm_thick_by_direct_absorption_percent": 8.7}, "structure": {"cell": {"a": 6.657, "b": 9.86, "c": 9.924, "alpha": 105.94, "beta": 102.22, "gamma": 108.61}, "sites": [["Ba", "2i", 0.0266, 0.2108, 0.038], ["Ba", "2i", 0.1291, 0.3502, 0.4406], ["Ba", "2i", 0.1838, 0.9345, 0.3965], ["Ba", "2i", 0.1885, 0.4897, 0.8642], ["Ba", "2i", 0.4359, 0.0926, 0.8726], ["Hf", "2i", 0.4268, 0.6485, 0.3087], ["Hf", "2i", 0.4627, 0.7399, 0.7037], ["N", "2i", 0.2306, 0.6653, 0.1352], ["N", "2i", 0.2388, 0.7556, 0.8115], ["N", "2i", 0.2549, 0.061, 0.1914], ["N", "2i", 0.2603, 0.1867, 0.6472], ["N", "2i", 0.2886, 0.6845, 0.4804], ["N", "2i", 0.4487, 0.4345, 0.2653]], "relaxed_in": "r²SCAN", "starting_structure": "a guess, made by putting other elements into another crystal's structure, and relaxing or resizing it with learned potentials"}, "ground_state": {"method": "r²SCAN", "program": "dft", "energy_above_hull_meV_per_atom": 0, "magnetic_order": "none"}, "notes_on_the_results": {"notes": ["Every transition is moved up by 0.50 eV, which makes the least direct gap 2.45 eV, as in HSE06. The band gap in HSE06 is 2.40 eV, and without phonons nothing is absorbed between the two.", "The transition across r²SCAN's least direct gap, at Γ, is weak: its Kane energy 2|p|²/m is 0.04 eV, as a mean over polarisations. The first transition at that point whose mean Kane energy is 1 eV or more lies 1.47 eV higher.", "Some polarisation reaches 1 per μm at 2.59 eV, and at 2.79 eV all of them do, a spread of 0.20 eV. The first polarisation lies at 3° from a and the last at 38° from b, 88° apart. In between, the strongest absorption falls back to 1.7 per μm, at 2.74 eV.", "Up to 9 eV, the mean ε₂, smoothed by 0.1 eV, has a peak of 6.5 at 6.3 eV.", "The mean index rises by 0.2251 from 656 to 486 nm, for an Abbe number of 7.3, which doesn't count, since the crystal absorbs at or near those wavelengths.", "Sunlight (AM1.5G) offers 7.6 mA/cm² above the band gap of 2.40 eV, of which a film 500 nm thick on a mirror, with no reflection at its front, absorbs 4.5 by direct transitions. With only the radiative loss of a perfect absorber with that gap, a film's efficiency would be 8.7%."]}, "run_times": {"this_property": ["HSE06 single point with band energies (26 atoms, 24 k-points, bands at 6 k-points): 53 s on 32 vCPUs (AMD EPYC).", "r²SCAN single point with independent-particle optics (26 atoms, 36 k-points, 18-point k-mesh for the optics, 308 bands, k·p interpolation between the k-points): 62 s on 16 vCPUs (AMD EPYC).", "r²SCAN single point with independent-particle optics (26 atoms, 36 k-points, 1 k-point for the optics, 113 empty bands): 33 s on 16 vCPUs (AMD EPYC).", "Together these used 54 vCPU-minutes."]}}